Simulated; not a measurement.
{"formula": "Tl2Mg(SeO3)2", "space_group": "R-3m", "property": "electric field gradients and quadrupole couplings", "method": {"name": "r²SCAN", "program": "dft", "known_error": "In our tests on 74 crystals, 83 quadrupole couplings of various elements lay typically 10% from the measured ones, and within 25% four times in five, though small ones can be far off."}, "notes": ["The gradients are for atoms at rest. Vzz is the tensor's principal value of largest size. A coupling is the size of eQVzz/h, for the isotope's tabulated quadrupole moment Q (Stone, IAEA, INDC(NDS)-0833, 2021).", "Spin–orbit coupling is left out, which can move the gradients at and beside Tl. In our tests it moved some heavy elements' by next to nothing, and Bi's in Bi₂Se₃ by over half.", "We haven't compared a gradient at Tl with measurement, so the known error doesn't cover it.", "The remaining notes are on the crystal's structure and ground state.", "The gap in r²SCAN is typically 20 to 30% too narrow, by our tests.", "With spin–orbit coupling a gap in r²SCAN is usually too narrow, so it needn't be nearer the real one than the gap without."], "values": {"sites": {"Tl": {"Vzz_1e21_V_per_m2": -4.38, "asymmetry": 0.0}, "Mg": {"Vzz_1e21_V_per_m2": -0.114, "asymmetry": 0.0, "Vzz_axis": "along c", "isotope": "25Mg", "quadrupole_coupling_size_MHz": 0.546, "highest_NQR_line_MHz": 0.164}, "Se": {"Vzz_1e21_V_per_m2": -32.3, "asymmetry": 0.0}, "O": {"Vzz_1e21_V_per_m2": 13.7, "asymmetry": 0.01, "isotope": "17O", "quadrupole_coupling_size_MHz": 8.45, "highest_NQR_line_MHz": 2.54}}}, "structure": {"cell": {"a": 5.568, "c": 19.464}, "sites": [["Tl", "6c", 0, 0, 0.1959], ["Mg", "3a", 0, 0, 0], ["Se", "6c", 0, 0, 0.3646], ["O", "18h", 0.1602, 0.8398, 0.599]], "relaxed_in": "r²SCAN", "starting_structure": "a guess, made by putting other elements into another crystal's structure, and relaxing or resizing it with learned potentials"}, "ground_state": {"method": "r²SCAN", "program": "dft", "energy_above_hull_meV_per_atom": 0, "magnetic_order": "none"}, "run_times": {"this_property": ["r²SCAN single point with electric field gradients (11 atoms, 245 k-points): 5 s on 4 vCPUs (AMD EPYC)."]}}